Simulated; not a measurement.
{"formula": "Mo3Sn", "space_group": "Pm-3n", "property": "electron–phonon coupling and superconductivity", "method": {"name": "Harmonic phonons and their coupling to the electrons by linear response in PBEsol, with spin–orbit coupling, and then the isotropic Eliashberg equations, with an assumed μ* of 0.13, the conventional value (arXiv:cond-mat/9604124), which we take at the phonons' root mean square energy", "program": "dft", "known_error": "In our tests on 11 heavy superconductors it gave 0.4 to 3.4 times the measured transition temperatures, and typically 0.8 times."}, "notes": ["The mesh of phonons stands for a supercell 15 Å wide. The electrons' smearing of 0.4 eV, with which the phonons were calculated, can hide a weak charge-density wave. For the sums over the Fermi surface, the phonons and their coupling were interpolated onto a much denser mesh.", "Our own script gets the gap at 0 K, which is Δ and not 2Δ, from the isotropic transition by Mitrović's fit, the coherence length from that gap, and the penetration depth from λ and the plasma energy, as means over directions for a crystal without defects.", "It's in PBEsol since we don't run r²SCAN's linear response with spin–orbit coupling.", "The remaining notes are on the crystal's structure and ground state.", "r²SCAN puts grey tin, the reference for Sn, about 0.1 eV per atom too far below white tin, the metal (against the real difference in Mehl et al., arXiv:2010.07168). So a metal's formation energy can be about 0.1 eV too high for each Sn atom, as our fit to measured intermetallics also finds, with a wide scatter. That changes its energy above the hull only where elemental Sn is a competing phase."], "caution": "Some of these results are doubtful; see the notes after them.", "structure": {"cell": {"a": 5.093}, "sites": [["Mo", "6c", 0.25, 0, 0.5], ["Sn", "2a", 0, 0, 0]], "relaxed_in": "r²SCAN", "starting_structure": "a calculated one from the Materials Project"}, "values": {"electron_phonon_coupling_lambda": 0.44, "lambda_by_the_element_that_moves": {"Mo": 0.34, "Sn": 0.1}, "three_lowest_branches_share_of_lambda_percent": 14, "most_strongly_coupled_share_of_the_zone_that_gives_half_of_lambda_percent": 45, "superconducting_temperature_K": 0.79, "superconducting_temperature_at_other_mu_star_K": {"0.10": 1.6, "0.16": 0.32}, "superconducting_temperature_anisotropic_K": 0.85, "superconducting_temperature_by_mcmillans_formula_K": 0.88, "superconducting_temperature_by_allen_and_dynes_formula_K": 0.89, "superconducting_gap_meV": 0.12, "london_penetration_depth_nm": 46, "coherence_length_nm": 650, "sommerfeld_coefficient_with_phonon_enhancement_mJ_per_K2_per_mol_of_formula_units": 7.9, "states_of_both_spins_at_fermi_level_per_eV_per_atom": 0.58, "plasma_energy_eV": 5.2, "root_mean_square_fermi_speed_1e6_m_per_s": 0.53, "coupling_weighted_logarithmic_mean_phonon_energy_meV": 21, "coupling_weighted_root_mean_square_phonon_energy_meV": 22, "lambda_times_mean_square_phonon_energy_meV2": 220, "phonon_energy_below_which_half_of_lambda_lies_meV": 23, "highest_phonon_energy_meV": 34}, "ground_state": {"method": "r²SCAN", "program": "dft", "energy_above_hull_meV_per_atom": 55, "magnetic_order": "none"}, "notes_on_the_results": {"notes": ["The values aren't for the structure given, but for the one to which it relaxes again in PBEsol without spin–orbit coupling, where its volume is 1.8% smaller.", "The anisotropic transition temperature is from equations that let the gap vary over the Fermi surface, and follow the density of states away from the Fermi level. At a quarter of that temperature, the middle 90% of the states at the Fermi level have gaps of 0.100 to 0.149 meV, a spread of 38% of their mean. With a transition under 1 K, that spread is unsure, and isn't among the values.", "With an eighth of the points on the mesh for the Fermi surface, λ comes out 1% lower, and the transition within 0.1 K. The full mesh's density of states is within 3% of the converged one. The phonons' own mesh wasn't refined. The phonons were calculated directly at none of the wavevectors that would double the primitive cell, so an instability there could be missed."]}, "run_times": {"this_property": ["PBEsol single point, 2 runs (8 atoms): 5 s (5×5×5 k-mesh) and 7 s (686 k-points) on 4 vCPUs (AMD EPYC).", "PBEsol relaxation (8 atoms, 250 k-points, 4 steps): 8 s on 4 vCPUs (AMD EPYC).", "PBEsol+SOC DFPT electron–phonon coupling with its ground state, Boltzmann resistivity and Eliashberg equations (8 atoms, 6×6×6 k-mesh, 3×3×3 q-mesh, 16×16×16 fine k- and q-mesh): 17 min on 60 vCPUs (Intel Xeon).", "Together these used 17 vCPU-hours."]}}